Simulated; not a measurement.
{"formula": "Rb2Ba6Sb5HO", "space_group": "I4/mcm", "property": "refractive index and optical absorption", "method": {"name": "r²SCAN+rVV10 by independent particles, moved to HSE06's gap, without excitons, local fields, phonons or spin–orbit coupling", "program": "dft", "known_error": "In our tests on 54 crystals with direct gaps over 1.2 eV, it missed the refractive index measured below the gap by 3% on average, while Abbe numbers were about a quarter too high, and absorption near the edge was often only half the measured."}, "notes": ["Local fields, which are strong in a molecule or a molecular ion, would lower the index most along its bonds, and can halve the birefringence. If p, d or f levels of Sb form a band edge, spin–orbit coupling mixes them, which can brighten a weak or forbidden transition, though not one that parity forbids, and can shrink the spread between polarisations.", "The onsets share the error of HSE06's gap. In our tests on 150 semiconductors to which it gave 1 to 4 eV, HSE06 missed the measured gap by 0.3 eV on average, and was up to about 1 eV too narrow in ionic ones.", "Coordinates of k are in the reciprocal axes of the conventional cell.", "The remaining notes are on the crystal's structure and ground state.", "Without spin–orbit coupling, a narrow gap in r²SCAN+rVV10 of a compound of Sb, Te, Hg or Tl can be too wide as well as too narrow."], "caution": "Some of these results are doubtful; see the notes after them.", "values": {"refractive_index_at_long_wavelengths": 2.67, "electronic_permittivity": 7.14, "refractive_index_at_589_nm": 3.23, "refractive_index_at_589_nm_by_polarisation": {"across c": 3.38, "along c": 2.93}, "birefringence_at_long_wavelengths": 0.231, "birefringence_at_589_nm": 0.45, "abbe_number": null, "onset_of_direct_absorption_at_1_per_μm_eV": 1.64, "onset_above_band_gap_eV": 0.17, "onset_of_direct_absorption_at_10_per_μm_eV": 2.45, "direct_absorption_at_589_nm_per_μm": 6.4, "efficiency_of_an_ideal_solar_cell_0.5_μm_thick_by_direct_absorption_percent": 24.8}, "structure": {"cell": {"a": 8.822, "c": 28.066}, "sites": [["Rb", "8h", 0.1677, 0.6677, 0], ["Ba", "8f", 0, 0, 0.0932], ["Ba", "16l", 0.1586, 0.6586, 0.194], ["Sb", "4a", 0, 0, 0.25], ["Sb", "16l", 0.116, 0.616, 0.3974], ["O", "4b", 0, 0.5, 0.25], ["H", "4c", 0, 0, 0]], "relaxed_in": "r²SCAN+rVV10", "starting_structure": "a calculated one from the Materials Project"}, "ground_state": {"method": "r²SCAN+rVV10", "program": "dft", "energy_above_hull_meV_per_atom": 16, "magnetic_order": "none"}, "notes_on_the_results": {"notes": ["Every transition is moved up by 0.40 eV, which makes the least direct gap 1.60 eV, as in HSE06. The band gap in HSE06 is 1.47 eV, and without phonons nothing is absorbed between the two.", "The transition across r²SCAN+rVV10's least direct gap, at the zone-boundary point k = (0.5, 0.5, 0), is weak: its Kane energy 2|p|²/m is 0.15 eV, as a mean over polarisations (0.23 across c and 0.00 along c). Several states lie at each end, and the Kane energy is summed over those at one end. The first transition at that point whose mean Kane energy is 1 eV or more lies 1.50 eV higher.", "Some polarisation reaches 1 per μm at 1.63 eV, and at 1.98 eV all of them do, a spread of 0.35 eV. By axis, it is first reached at 1.63 eV across c and 1.98 eV along c.", "Up to 9 eV, the mean ε₂, smoothed by 0.1 eV, has peaks of 14 at 3.2 eV and 11 at 3.9 eV.", "Light of 589 nm lies above the direct gap, so the index there is the real part of a complex one, which we haven't tested and which can change fast with the wavelength. The mean index rises by 0.4084 from 656 to 486 nm, for an Abbe number of 5.5, which doesn't count, since the crystal absorbs at or near those wavelengths.", "Sunlight (AM1.5G) offers 30.2 mA/cm² above the band gap of 1.47 eV, of which a film 500 nm thick on a mirror, with no reflection at its front, absorbs 23.2 by direct transitions. With only the radiative loss of a perfect absorber with that gap, a film's efficiency would be 24.8%.", "Spin–orbit coupling, which is left out, narrows the least direct gap by 0.05 eV, and may move the onsets by as much."]}, "run_times": {"this_property": ["HSE06 single point with band energies (30 atoms, 9 k-points, bands at 5 k-points): 37 s on 32 vCPUs (AMD EPYC).", "r²SCAN+rVV10 single point with independent-particle optics (30 atoms, 25 k-points, 404 bands, k·p interpolation between the k-points): 46 s on 16 vCPUs (AMD EPYC).", "r²SCAN+rVV10 single point with independent-particle optics (30 atoms, 25 k-points, 1 k-point for the optics, 111 empty bands): 40 s on 16 vCPUs (AMD EPYC).", "Together these used 43 vCPU-minutes."]}}